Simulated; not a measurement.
{"formula": "Ba2ThS6", "space_group": "P4_2/nmc", "property": "Bader charges", "method": {"name": "r²SCAN+rVV10, with Bader's analysis of the density", "program": "our DFT code", "known_error": "In our tests on over 100 crystals, our DFT code's and VASP's mean charges of an element differed by 0.01 e in the median, and by about 0.3 e at most, in perchlorates, where our DFT code's match a calculation with all the electrons."}, "notes": ["Sites are numbered by element in the order of the structure's list, and are given only where an element's atoms differ by 0.05 e or more.", "A Bader charge is not an oxidation state: in a salt it's usually smaller, and in an alloy it also counts how the atoms share the space.", "Our own script averages the atoms' charges, and gives any maximum of the density on a bond between two like atoms of a non-metal or metalloid to those atoms.", "The values leave out spin–orbit coupling.", "The remaining notes are on the crystal's structure and ground state.", "The gap in r²SCAN+rVV10 is typically 20 to 30% too narrow, by our tests."], "values": {"mean_charges_e": {"Ba": 1.52, "Th": 2.33, "S": -0.89}, "charges_of_unlike_sites_e": {"S1": -1.31, "S2": -0.69}, "mean_basin_volumes_Å3": {"Ba": 26.7, "Th": 19.4, "S": 28.2}}, "structure": {"origin_choice": 2, "cell": {"a": 5.499, "c": 16.002}, "sites": [["Ba", "4c", 0.75, 0.25, 0.1132], ["Th", "2a", 0.75, 0.25, 0.75], ["S", "4d", 0.25, 0.25, 0.2233], ["S", "8g", 0.25, 0.5599, 0.4185]], "relaxed_in": "r²SCAN+rVV10", "starting_structure": "a measured one from the Crystallography Open Database"}, "ground_state": {"method": "r²SCAN+rVV10", "program": "our DFT code", "energy_above_hull_meV_per_atom": 0, "magnetic_order": "none"}, "run_times": {"this_property": ["Our DFT code, r²SCAN+rVV10 single point with Bader charges (18 atoms, 100 k-points): 55 s on 4 vCPUs (AMD EPYC)."]}}